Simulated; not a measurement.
{"formula": "In2SnGeBr6", "space_group": "P4mm", "property": "band gap", "method": {"name": "HSE06, without phonons or spin–orbit coupling, but for the values that name the coupling", "program": "dft", "known_error": "In our tests on 31 oxides and halides of Zn, Cd, Ga, In, Ge, Sn or Sb, HSE06's gap was nearly always narrower than the measured one, by 0.55 eV on average."}, "notes": ["The change that spin–orbit coupling makes to the gap is from HSE06 made self-consistent with it.", "If this is a halide perovskite, its gap with the coupling is far too narrow: in our tests by 0.5 eV with germanium, and in static cubic cells by 1.1 to 2.1 with tin and 1.5 with lead."], "caution": "The crystal's structure or ground state is in some doubt; see the notes after the results.", "values": {"band_gap_eV": 1.0, "gap_type": "direct", "valence_top_at": "Z", "conduction_bottom_at": "Z", "least_direct_gap_eV": 1.0, "band_gap_with_spin_orbit_eV": 0.79, "gap_type_with_spin_orbit": "indirect, but nearly direct", "least_direct_gap_with_spin_orbit_eV": 0.8}, "structure": {"cell": {"a": 7.932, "c": 5.719}, "sites": [["In", "2c", 0.5, 0, 0], ["Sn", "1a", 0, 0, 0.3606], ["Ge", "1b", 0.5, 0.5, 0.3712], ["Br", "1a", 0, 0, 0.8481], ["Br", "1b", 0.5, 0.5, 0.8037], ["Br", "4d", 0.2563, 0.2563, 0.3129]], "relaxed_in": "r²SCAN+rVV10", "starting_structure": "a calculated one from the Alexandria database"}, "ground_state": {"method": "r²SCAN+rVV10", "program": "dft", "energy_above_hull_meV_per_atom": 159, "band_gap_eV": 0.71, "band_gap_with_spin_orbit_eV": 0.53, "magnetic_order": "none"}, "notes_on_the_results": {"notes": ["The remaining notes are on the crystal's structure and ground state.", "The crystal's strongest bonds, judged by their lengths, formed layers before its relaxation, and now form a three-dimensional network."]}, "run_times": {"this_property": ["HSE06 single point with band energies, 2 runs (10 atoms, bands at 2 k-points): 9 s (3×3×3 k-mesh) and 20 s (54 k-points) on 16 vCPUs.", "HSE06+SOC single point with band energies (10 atoms, 3×3×3 k-mesh, bands at 2 k-points): 2.0 min on 16 vCPUs (Intel Xeon).", "Together these used 40 vCPU-minutes."]}}